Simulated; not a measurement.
{"formula": "Ni3RuPt12", "space_group": "P4/mmm", "property": "Mössbauer parameters", "of": {"nucleus": "99Ru"}, "method": {"name": "r²SCAN", "program": "dft", "known_error": "In our tests its isomer shifts missed 11 measured ones by 0.06 mm/s on average, of a range of 1.9."}, "notes": ["The parameters are for atoms at rest. Velocities are for the γ ray of 89.4 keV. The coupling is eQVzz, for the excited level's tabulated quadrupole moment Q of +231 mb (Stone, IAEA, INDC(NDS)-0833, 2021).", "The hyperfine field rests on the calculated magnetic order, leaves out its orbital and dipolar parts, which can be as large, and isn't given as a value. In our tests on two oxides, with parallel spins, it was 0.9 and 2.9 times the measured one.", "The isomer shift is against Ru metal, from the density at the nucleus by a straight line that is fitted to the measured shifts of 11 sites. Four of those are complex ions, which we calculated in salts of our own choice. We haven't compared this nucleus's calculated couplings with measured ones.", "Spin–orbit coupling is left out, which can move the gradients at and beside Pt. In our tests it moved some heavy elements' by next to nothing, and Bi's in Bi₂Se₃ by over half.", "The gradients are those of the magnetic state, whose order, uneven filling of the orbitals or slight distortion can give a site a gradient or an asymmetry that the structure's symmetry forbids.", "The remaining notes are on the crystal's structure and ground state.", "The magnetic orders were compared without spin–orbit coupling, which is strong on Ru, and can change which is lowest.", "r²SCAN can give a metal moments that are too large, or that the real one lacks, and can choose the wrong order."], "caution": "Some of these results are doubtful; see the notes after them.", "values": {"sites": {"Ru": {"isomer_shift_mm_per_s": -0.44, "quadrupole_coupling_mm_per_s": 0.01, "contact_hyperfine_field_T": null}}}, "structure": {"cell": {"a": 3.87, "c": 15.498}, "sites": [["Ni", "1a", 0, 0, 0], ["Ni", "2g", 0, 0, 0.2462], ["Ru", "1b", 0, 0, 0.5], ["Pt", "1c", 0.5, 0.5, 0], ["Pt", "1d", 0.5, 0.5, 0.5], ["Pt", "2h", 0.5, 0.5, 0.2475], ["Pt", "4i", 0, 0.5, 0.1233], ["Pt", "4i", 0, 0.5, 0.3718]], "relaxed_in": "r²SCAN", "starting_structure": "a calculated one from the Alexandria database"}, "ground_state": {"method": "r²SCAN", "program": "dft", "energy_above_hull_meV_per_atom": 28, "magnetic_order": "ferromagnetic"}, "notes_on_the_results": {"notes": ["At Ru, a coarser mesh of k-points changes the quadrupole coupling by 0.01 mm/s.", "So its gradient, in 10²¹ V/m², isn't given as a value: Vzz = +0.098 along c and η = 0.", "At Ru the calculation gives a contact hyperfine field of −46.1 T, counted as positive along the crystal's net spin moment.", "By Löwdin's projections, Ru's d orbitals hold 7.13 electrons, and dxy + dx²−y² − (dxz + dyz)/2 − dz² is +0.03, with z along the axis of Vzz. These counts move charge from anions to cations, so they compare only between sites with like neighbours, and to about 0.03 electron. A positive imbalance makes Vzz more positive, but uneven p orbitals, which aren't counted, often outweigh it."]}, "run_times": {"this_property": ["r²SCAN single point with electric field gradients, 2 runs (16 atoms, spin-polarised): 64 s (392 k-points) and 3.6 min (864 k-points) on 16 vCPUs (Intel Xeon).", "r²SCAN single point (16 atoms, 864 k-points, spin-polarised): 60 s on 16 vCPUs (AMD EPYC).", "Together these used 90 vCPU-minutes."]}}